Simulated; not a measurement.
{"property": "XPS core-level shifts at a defect", "host": "α-Al₂O₃", "formula": "Al2O3", "space_group": "R-3c", "defect": "Y on a site of Al next to a vacancy of O", "symbol": "Y_Al–v_O(0)", "charge": 0, "series": ["Core-level shifts of Y in α-Al₂O₃", "Core-level shifts of the host's atoms around a guest on a site of Al next to a vacancy of O in α-Al₂O₃"], "method": "Every value is calculated by DFT, and not measured, in the plane-wave PAW program VASP 6.6.1. The cell has 190 sites, on a lattice from r²SCAN in our DFT code, with one mean-value k-point, a cutoff of 410 eV and the PAW files Al_GW, O and Y_sv. The start is the lowest state of this charge in an earlier search of many sites, shapes and spins, in r²SCAN and HSE06. Its relaxation is in the meta-GGA r²SCAN, as a closed shell. That state's bonds, charges and core levels are used to choose at most three atoms, within 5.5 Å of the defect. On that structure, r²SCAN, the screened hybrid HSE06 and the GGA PBEsol give each one's binding energy as the difference of two total energies (ΔSCF), without and with a whole core hole. Its electron leaves the cell, the valence electrons relax, and the atoms and the other core electrons are held. The hole has no spin, and there is no spin–orbit coupling. Such an energy holds a constant of the PAW file, so only its shift is given, from a reference in the same supercell. Our own code aligns each cell with the perfect one by its far atoms' core levels, and takes out the potential of a charged defect's images, as Kumagai and Oba's point charges (Phys. Rev. B 89, 195205) in the crystal's calculated static permittivity. Bader charges are from critic2, with the smooth valence density summed in the whole density's basins, so they can differ from all-electron ones. The warm-ups start from neutral atoms' density, which in a charged cell draws a harmless warning from VASP's mixer (BRMIX).", "definitions": "A positive shift is to a higher binding energy. It's that between two peaks of one sample, with one Fermi level, in the limit of few defects. A defect that moves the Fermi level also moves all the peaks together, which isn't counted. A charged defect's own potential is counted, with no screening by free carriers or by a nearby defect of the other sign. The initial-state part is from the Kohn–Sham core level in the ground state, and the screening part is the rest, which is negative where the electrons screen the hole better than at the reference. The final state is the one that an SCF with a closed shell reached, and there are no satellites, widths or intensities. Few atoms lie beside a dilute defect, so a shift doesn't show that its peak could be seen. A small v is a vacancy.", "lab_check": "This method missed its lab check, whose mark was a mean miss of 25%. On 36 shifts of a host's atom with one or two known bonds changed, r²SCAN's mean miss was 0.63 eV, or 56% of the measured shifts' mean size (59% in HSE06 and 52% in PBEsol). Of the 34 that were measured at 0.3 eV or more, it gave 33 the right sign and 1 almost no shift, but it gave the smaller shift of Si–H in silicon the wrong sign. All are lines of O, C, Si, Ge or As, so no metal's line was checked, and none was measured at a lone defect in a bulk crystal. They are of the same bond at a surface, at an interface or in a film, where its strain, screening and charge differ. Our shift was too large in 13 of the 14 where our defect was charged (mostly O–H), and too small in 15 of the 22 where it was neutral. On 6 shifts between two forms of a guest, mostly in heavily doped or implanted samples, r²SCAN's mean miss was 2.55 eV (89%), with every sign right. Most of that miss is from two shifts in SiO₂ between forms of opposite charge, which it made about 2.5 times too large.", "known_error": "In our tests in r²SCAN, a cell about twice as large moved 35 shifts at 16 charged defects by a mean 0.02 eV (1.5% of their mean size) and at most 0.08, and 12 shifts at 6 neutral ones by a mean 0.04 eV (6%) and at most 0.15, at a deep defect in silicon. A cutoff of 600 eV with harder PAW files for the light elements moved 20 shifts by a mean 0.01 eV (0.7%). Like atoms' core levels in the perfect cells differ by up to 0.04 eV, and mostly by under 0.01, so a shift of under 0.1 eV means little. Searching 61 defects again, with three times the random moves, found a lower state at 7 of their 183 stable charges (4%).", "notes": ["Any electrons in the empty site are counted in its neighbours' Bader charges, and can be shared out unevenly among like atoms, so only their sum is reliable.", "In our tests on a few gas molecules, the frozen core of this PAW file for Al put two Al 2p shifts a mean 0.15 eV (12%) off all-electron ΔSCF's in PySCF."], "lines": [{"line": "Y 3d", "atom": "Y1", "which": "the defect's own Y", "neighbours_in_r²SCAN": "9 O at 2.08 to 3.04 Å", "Bader_charge_in_r²SCAN_e": 1.97, "against": "the line of Y_Al(0) in the same crystal", "shift_eV": {"r²SCAN": -0.22, "HSE06": -0.22, "PBEsol": -0.17}, "agreement_between_methods": "The three methods agree on the sign. They span 0.05 eV, or 25% of their mean size.", "parts_in_r²SCAN_eV": {"initial_state": 0.24, "screening": -0.46}, "alignment_and_images_included_in_r²SCAN_eV": -0.04, "reference_sites_in_r²SCAN": [{"neighbours": "6 O at 2.06 to 2.29 Å", "Bader_charge_e": 2.17}]}, {"line": "O 1s", "atom": "O9", "which": "the O whose bonds the defect changes most, or one of several such, which is on or near a site of its own, 2.4 Å from the nearest part of the defect", "neighbours_in_r²SCAN": "3 Al at 1.83 to 1.93 Å and 1 Y at 2.44 Å", "Bader_charge_in_r²SCAN_e": -1.64, "against": "the line of O in the perfect crystal", "shift_eV": {"r²SCAN": -0.56, "HSE06": -0.54, "PBEsol": -0.53}, "agreement_between_methods": "The three methods agree on the sign. They span 0.03 eV, or 6% of their mean size.", "parts_in_r²SCAN_eV": {"initial_state": -0.43, "screening": -0.13}, "alignment_and_images_included_in_r²SCAN_eV": -0.01, "reference_sites_in_r²SCAN": [{"neighbours": "4 Al at 1.86 to 1.97 Å", "Bader_charge_e": -1.67}]}, {"line": "Al 2p", "atom": "Al2", "which": "the Al whose bonds the defect changes most, or one of several such, which is on or near a site of its own, 1.9 Å from the nearest part of the defect", "neighbours_in_r²SCAN": "5 O at 1.84 to 2.01 Å", "Bader_charge_in_r²SCAN_e": 1.42, "against": "the line of Al in the perfect crystal", "shift_eV": {"r²SCAN": -0.89, "HSE06": -0.83, "PBEsol": -0.78}, "agreement_between_methods": "The three methods agree on the sign. They span 0.11 eV, or 13% of their mean size.", "parts_in_r²SCAN_eV": {"initial_state": -0.25, "screening": -0.64}, "alignment_and_images_included_in_r²SCAN_eV": -0.01, "reference_sites_in_r²SCAN": [{"neighbours": "6 O at 1.86 to 1.97 Å", "Bader_charge_e": 2.51}]}], "structure_in_r²SCAN": {"shape": "One Y lies 0.45 Å from a 6-fold site of Al, with 8 O at 2.08 to 3.01 Å. A 4-fold site of O is empty, 1.54 Å from the Y.", "largest_force_eV_per_Å": 0.02, "triplet_above_the_closed_shell_at_this_structure_and_k_point_eV": 2.38, "nearest_and_most_shifted_atoms": {"columns": "atom, x, y and z (Å from the defect's middle), Bader charge (e), and initial-state shift (eV; Al 2p, O 1s and Y 3d) from its own site in the perfect crystal, or for one of the defect's own atoms from its reference", "rows": ["Y1 0.413 -0.612 0.213 +1.97 +0.24", "Al2 0.447 2.035 -1.057 +1.42 -0.25", "Al3 -1.859 0.684 -1.502 +2.40 -0.18", "Al4 -1.959 0.672 1.162 +2.44 -0.04", "O5 2.446 -0.655 -0.240 -1.60 -0.31", "O6 -0.354 -2.495 -0.247 -1.60 -0.28", "O7 -1.023 -0.700 1.996 -1.63 -0.19", "O8 1.296 0.549 1.995 -1.63 -0.27", "O9 1.233 -2.067 1.989 -1.64 -0.43", "O10 -2.569 -0.650 -0.194 -1.70 +0.26", "O11 -2.642 1.909 -0.188 -1.70 +0.12", "O12 -1.088 -0.861 -2.280 -1.68 +0.27", "O13 1.232 0.678 -2.312 -1.68 +0.23", "O14 -0.966 2.025 -2.424 -1.70 +0.03", "O15 -1.146 2.118 1.957 -1.69 +0.10", "O16 2.150 1.852 -0.206 -1.68 +0.09", "O17 -0.216 -4.860 -0.205 -1.67 -0.24"]}, "references": {"Y_Al(0)": "One Y lies 0.32 Å from a 6-fold site of Al, with 6 O at 2.06 to 2.29 Å."}, "primitive_cell_Å": ["-4.7596 0.0000 0.0000", "2.3798 -4.1219 0.0000", "-2.3798 1.3740 4.3321"], "supercell_matrix": [[-2, -3, -1], [0, 2, -1], [3, 0, -1]], "nearest_image_Å": 12.7}, "run_times": ["r²SCAN relaxation in VASP, with core levels and a triplet's single point, 2 runs (189 to 190 atoms): 555 to 634 s each on 16 vCPUs (AMD EPYC, Intel Xeon).", "r²SCAN relaxation of the perfect cell in VASP, with core levels and Bader charges (190 atoms): 284 s on 16 vCPUs (AMD EPYC).", "r²SCAN single point in VASP, and its Bader charges in critic2, 3 runs (189 to 190 atoms): 213 to 275 s each on 16 vCPUs (AMD EPYC, Intel Xeon).", "r²SCAN single points without a core hole and with each, in VASP, from a semilocal warm-up, 4 runs (189 to 190 atoms): 305 to 1,026 s each on 16 vCPUs (AMD EPYC, Intel Xeon).", "HSE06 single point without a core hole, in VASP, from a semilocal warm-up, 3 runs (189 to 190 atoms): 874 to 1,498 s each on 16 vCPUs (AMD EPYC, Intel Xeon).", "HSE06 single point with a core hole, in VASP, from a semilocal warm-up, 6 runs (189 to 190 atoms): 1,090 to 1,561 s each on 16 vCPUs (AMD EPYC, Intel Xeon).", "PBEsol single points without a core hole and with each, in VASP, from a semilocal warm-up, 4 runs (189 to 190 atoms): 177 to 397 s each on 16 vCPUs (AMD EPYC, Intel Xeon).", "PBEsol single point without a core hole, in VASP, from a semilocal warm-up (190 atoms): 63 s on 16 vCPUs (Intel Xeon)."]}